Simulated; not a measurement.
{"series": "Ions by the loss of CO from MCl4(CO), in the gas", "what_changes": "the central atom, M", "about": "These values are gathered from the members' own records, and the series may have further members that aren't given here. A pair of members is compared in the methods that have both. The methods disagree on it if two put it in opposite orders, each by more than any stated margin, and it's otherwise too close to tell if one is within that margin. Signs are counted likewise. A percentage is null where the mean size is within the margin. Agreement between methods doesn't show that they're right.", "quantities": [{"quantity": "the threshold at 0 K of dissociative ionisation, in eV", "methods_and_checks": ["A threshold is the least energy that an electron has to bring for the parts at rest, with no barrier or resonance calculated, and a negative one means that the step gives out energy. Single points in PySCF, in a triple-zeta basis with diffuse functions (quadruple zeta for CCSD(T)), on ωB97X-D3(BJ) structures, with a shared spin–orbit shift and, unless the value is vertical, zero-point energy. A member may never have been made. Each ion has the lowest form that any start reached. Other isomers weren't searched for, and may lie lower. The check that follows covers only the members that are marked as within it. On 16 measured thresholds of dissociative ionisation (of halomethanes, three hydrides and three carbonyls), ωB97M-V is off by a mean of 0.25 eV (2.1%), which passes the limit of 3% that was set beforehand, as do its trends."], "members": [{"member": "e⁻ + TiCl4(CO) → TiCl4⁺ + CO + 2 e⁻", "ωB97M-V": 11.3, "PBE0-D3(BJ)": 11.19, "r²SCAN-D4": 11.14, "B2GP-PLYP-D3(BJ)": 11.31, "CCSD(T)": 11.37}, {"member": "e⁻ + ZrCl4(CO) → ZrCl4⁺ + CO + 2 e⁻", "ωB97M-V": 11.52, "PBE0-D3(BJ)": 11.39, "r²SCAN-D4": 11.35, "B2GP-PLYP-D3(BJ)": 11.58, "CCSD(T)": 11.62}, {"member": "e⁻ + HfCl4(CO) → HfCl4⁺ + CO + 2 e⁻", "ωB97M-V": 11.64, "PBE0-D3(BJ)": 11.51, "r²SCAN-D4": 11.48, "B2GP-PLYP-D3(BJ)": 11.7, "CCSD(T)": 11.73}], "agreement": {"margin": 0.05, "all methods": {"on_each_member's_sign": {"agree": 3, "disagree": 0}, "on_each_pair's_order": {"agree": 3, "disagree": 0}}, "PBE0-D3(BJ) against ωB97M-V": {"on_each_member's_sign": {"agree": 3, "disagree": 0}, "on_each_pair's_order": {"agree": 3, "disagree": 0}, "mean_difference": -0.123, "mean_absolute_difference_as_percent_of_the_mean_size": 1.1, "mean_absolute_difference_in_changes_between_members_as_percent_of_their_mean_size": 5.9}, "r²SCAN-D4 against ωB97M-V": {"on_each_member's_sign": {"agree": 3, "disagree": 0}, "on_each_pair's_order": {"agree": 3, "disagree": 0}, "mean_difference": -0.163, "mean_absolute_difference_as_percent_of_the_mean_size": 1.4, "mean_absolute_difference_in_changes_between_members_as_percent_of_their_mean_size": 2.9}, "B2GP-PLYP-D3(BJ) against ωB97M-V": {"on_each_member's_sign": {"agree": 3, "disagree": 0}, "on_each_pair's_order": {"agree": 3, "disagree": 0}, "mean_difference": 0.0433, "mean_absolute_difference_as_percent_of_the_mean_size": 0.4, "mean_absolute_difference_in_changes_between_members_as_percent_of_their_mean_size": 14.7}, "CCSD(T) against ωB97M-V": {"on_each_member's_sign": {"agree": 3, "disagree": 0}, "on_each_pair's_order": {"agree": 3, "disagree": 0}, "mean_difference": 0.0867, "mean_absolute_difference_as_percent_of_the_mean_size": 0.8, "mean_absolute_difference_in_changes_between_members_as_percent_of_their_mean_size": 8.8}}}, {"quantity": "the threshold at 0 K of dissociative attachment, with the electron on what remains, in eV", "methods_and_checks": ["A threshold is the least energy that an electron has to bring for the parts at rest, with no barrier or resonance calculated, and a negative one means that the step gives out energy. Single points in PySCF, in a triple-zeta basis with diffuse functions (quadruple zeta for CCSD(T)), on ωB97X-D3(BJ) structures, with a shared spin–orbit shift and, unless the value is vertical, zero-point energy. A member may never have been made. Each ion has the lowest form that any start reached. Other isomers weren't searched for, and may lie lower. Thresholds of attachment aren't checked against measurements."], "members": [{"member": "e⁻ + TiCl4(CO) → TiCl4⁻ + CO", "note": "ωB97M-V is 0.38 eV from CCSD(T) for this value, so the main value is unsure. CCSD(T) is unsure, since its triples move it by 0.74 eV for this value.", "ωB97M-V": -3.12, "PBE0-D3(BJ)": -2.79, "r²SCAN-D4": -2.42, "B2GP-PLYP-D3(BJ)": -2.62, "CCSD(T)": -2.74}, {"member": "e⁻ + ZrCl4(CO) → ZrCl4⁻ + CO", "ωB97M-V": -1.46, "PBE0-D3(BJ)": -1.31, "r²SCAN-D4": -1.24, "B2GP-PLYP-D3(BJ)": -1.24, "CCSD(T)": -1.35}, {"member": "e⁻ + HfCl4(CO) → HfCl4⁻ + CO", "ωB97M-V": -0.95, "PBE0-D3(BJ)": -0.84, "r²SCAN-D4": -0.84, "B2GP-PLYP-D3(BJ)": -0.78, "CCSD(T)": -0.92}], "agreement": {"margin": 0.05, "all methods": {"on_each_member's_sign": {"agree": 3, "disagree": 0}, "on_each_pair's_order": {"agree": 3, "disagree": 0}}, "PBE0-D3(BJ) against ωB97M-V": {"on_each_member's_sign": {"agree": 3, "disagree": 0}, "on_each_pair's_order": {"agree": 3, "disagree": 0}, "mean_difference": 0.197, "mean_absolute_difference_as_percent_of_the_mean_size": 10.7, "mean_absolute_difference_in_changes_between_members_as_percent_of_their_mean_size": 10.1}, "r²SCAN-D4 against ωB97M-V": {"on_each_member's_sign": {"agree": 3, "disagree": 0}, "on_each_pair's_order": {"agree": 3, "disagree": 0}, "mean_difference": 0.343, "mean_absolute_difference_as_percent_of_the_mean_size": 18.6, "mean_absolute_difference_in_changes_between_members_as_percent_of_their_mean_size": 27.2}, "B2GP-PLYP-D3(BJ) against ωB97M-V": {"on_each_member's_sign": {"agree": 3, "disagree": 0}, "on_each_pair's_order": {"agree": 3, "disagree": 0}, "mean_difference": 0.297, "mean_absolute_difference_as_percent_of_the_mean_size": 16.1, "mean_absolute_difference_in_changes_between_members_as_percent_of_their_mean_size": 15.2}, "CCSD(T) against ωB97M-V": {"on_each_member's_sign": {"agree": 3, "disagree": 0}, "on_each_pair's_order": {"agree": 3, "disagree": 0}, "mean_difference": 0.173, "mean_absolute_difference_as_percent_of_the_mean_size": 9.4, "mean_absolute_difference_in_changes_between_members_as_percent_of_their_mean_size": 16.1}}}]}